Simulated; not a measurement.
{"formula": "Cs2LiScCl6", "space_group": "R-3m", "property": "point defect", "of": {"defect": "Cs vacancy", "site": ["Cs", "6c", 0, 0, 0.2893]}, "method": {"name": "HSE06 supercell at one k-point, with the atoms held where r²SCAN+rVV10 left them after a search in PBEsol, and corrected for its size", "program": "VASP 6.6.1, with our DFT code for the band gap and the permittivities, and pydefect 0.10.1 for the correction", "known_error": "This sort of defect wasn't checked systematically, but donors' levels deeper than 0.1 eV were 0.3 eV from measured ones on average, and anion vacancies' 0.5 eV; it binds localised holes less deeply than our study in r²SCAN, by up to 2 eV in the widest gaps."}, "notes": ["The remaining notes are on the crystal's structure and ground state.", "The gap of a halide in r²SCAN+rVV10 is typically 25 to 35% too narrow, by our tests."], "caution": "Some of these results are doubtful; see the notes after them.", "structure": {"cell": {"a": 7.224, "c": 35.647}, "sites": [["Cs", "6c", 0, 0, 0.1261], ["Cs", "6c", 0, 0, 0.2893], ["Li", "6c", 0, 0, 0.4109], ["Sc", "3a", 0, 0, 0], ["Sc", "3b", 0, 0, 0.5], ["Cl", "18h", 0.1588, 0.8412, 0.4583], ["Cl", "18h", 0.1627, 0.8373, 0.0401]], "relaxed_in": "r²SCAN+rVV10", "starting_structure": "a measured one from the Crystallography Open Database"}, "values": {"host_band_gap_eV": 5.41, "stable_charges": [0, -1], "further_charges_may_be_stable": true, "transition_levels": [{"charges": "0/-1", "above_valence_band_eV": null, "below_conduction_band_eV": null}]}, "ground_state": {"method": "r²SCAN+rVV10", "program": "our DFT code", "energy_above_hull_meV_per_atom": 0, "magnetic_order": "none"}, "notes_on_the_results": {"notes": ["Charges from +1 to −1 were calculated, in a supercell of 60 atoms whose images lie 12.5 Å apart. There, at one mean-value k-point, away from Γ, VASP relaxed six defect structures with PBEsol, and then, with r²SCAN+rVV10, the best at each charge that the defect held. A relaxation stops, often at its first step in the second functional, once it is predicted to gain under 4 meV more in the first or 8 meV in the second, and that gain is counted. One that runs out of steps may have up to 50 meV left. The size correction (after Kumagai and Oba) uses a static permittivity of 7.4 to 8.5 by axis. Of two sites it is on the one that is lowest at a charge of −1, by 0.07 eV in PBEsol. Its other charges were started only there, and on another site its levels may differ.", "VASP then ran HSE06 on two of the defect's structures and on the perfect cell, with the atoms held. Those are the states that were stable in r²SCAN or might become so, and the hybrid hasn't tested any other charge. The valence-band top is the perfect cell's highest level, moved by r²SCAN's step from its k-point to the true top, and the gap of 5.4 eV is HSE06's by our DFT code.", "As the Fermi level rises through the gap, the defect's charge goes from 0 to −1. (0/−1) isn't settled: at a charge of 0, the study in r²SCAN, with self-interaction taken out, traps its hole, and the hybrid binds it less than that study does, and by under 0.6 eV if at all, on a structure from that study. It isn't known whether the defect can turn positive.", "Counting from the valence-band top, the study from r²SCAN+rVV10's energies, in the same gap, has (0/−1) at 1.29 eV. That study's energy at a charge of 0 isn't plain r²SCAN's, whose self-interaction tends to spread a carrier. The trapped hole's energy is taken from its orbital, as calculated in the same structure without that carrier.", "At a charge of −1, its 12 nearest Cl (at first 3.61 to 3.68 Å away) move about 0.05 Å outwards, and its 4 nearest Li (at first 4.34 Å away) move about 0.05 Å inwards.", "With self-interaction taken out, the study in r²SCAN traps a hole 1.29 eV from the valence-band top, at a charge of 0. Methods can differ by half an eV or more on such a carrier, even on one structure.", "These further numbers aren't settled. A state at a charge of 0 isn't counted, since a carrier is bound less than in r²SCAN with its self-interaction taken out. If it is counted, then by HSE06's own states, at 0 and −1, (0/−1) lies 0.49 eV above the valence-band top.", "No starting structure put a second hole into the first one's distortion, so a state with two may lie lower than any here, which would deepen its level or add one.", "HSE06 often makes so wide a gap too narrow, by a few tenths of an eV or, in the widest, by over 2 eV, so levels may lie further from one edge or both than is given, and one just inside the true gap may be missed."]}, "run_times": {"this_property": ["Our DFT code, r²SCAN single point, 2 runs (20 atoms): 8 s (25 k-points) and 22 s (108 k-points) on 4 vCPUs (AMD EPYC).", "Our DFT code, r²SCAN single point with band energies (20 atoms, 25 k-points, bands at 26 k-points): 11 s on 16 vCPUs (AMD EPYC).", "Our DFT code, r²SCAN single point with band energies (20 atoms, 25 k-points, bands at 3 k-points): 10 s on 4 vCPUs (AMD EPYC).", "Our DFT code, HSE06 single point (20 atoms, 16 k-points): 31 s on 16 vCPUs (AMD EPYC).", "Our DFT code, r²SCAN single point with band energies (20 atoms, 32 k-points, bands at 4 k-points): 24 s on 4 vCPUs (Intel Xeon).", "Our DFT code, r²SCAN DFPT Γ-point phonons, permittivity and Born charges with their ground state (20 atoms, 25 k-points, further k-points of its own for the field's response): 31 s on 16 vCPUs (AMD EPYC).", "pydefect, finite-size charge corrections, 13 runs: 2 to 3 s each on 4 vCPUs (AMD EPYC), summing to 34 s.", "Its runs, timed or not, include those on the perfect crystal, and the semilocal search for the defect's structures."]}}